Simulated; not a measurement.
{"formula": "Ca4AsPO", "space_group": "I4mm", "property": "piezoelectric response", "method": {"name": "r²SCAN, from the Berry phases and stresses of strained cells, the Born charges and the vibrations at Γ, at 0 K", "program": "dft", "known_error": "In our tests of r²SCAN on three crystals like wurtzite, d₃₃ was 2 to 20% from the measured one, and a soft crystal's coefficients, or those whose electrons' and atoms' parts largely cancel, can be much further off."}, "notes": ["The coefficients are the independent ones of one domain, in Voigt's notation, with x along a and y in the plane of a and b. e is for a held strain, and d for a free crystal. Both change sign in the inverted crystal.", "The remaining notes are on the crystal's structure and ground state.", "The gap in r²SCAN is typically 20 to 30% too narrow, by our tests."], "structure": {"cell": {"a": 4.508, "c": 15.245}, "sites": [["Ca", "2a", 0, 0, 0], ["Ca", "2a", 0, 0, 0.3455], ["Ca", "4b", 0, 0.5, 0.1679], ["As", "2a", 0, 0, 0.8071], ["P", "2a", 0, 0, 0.5342], ["O", "2a", 0, 0, 0.164]], "relaxed_in": "r²SCAN", "starting_structure": "a calculated one from the Alexandria database"}, "values": {"largest_longitudinal_e_C_per_m2": 0.98, "largest_longitudinal_d_pC_per_N": 9.8, "largest_shear_d_pC_per_N": 9.2, "size_of_hydrostatic_d_pC_per_N": 5.5, "largest_longitudinal_g_mV_m_per_N": 49.6, "largest_thickness_coupling_k2_percent": 4.3, "largest_shear_thickness_coupling_k2_percent": 1.9, "largest_clamped_film_e31f_C_per_m2": 0.34, "largest_harvesting_figure_GPa": 0.55, "e_C_per_m2": {"e15": 0.0, "e31": -0.05, "e33": 0.98}, "d_pC_per_N": {"d15": 0.0, "d31": -2.2, "d33": 9.8}, "elastic_constants_GPa": {"C11": 143, "C12": 22.7, "C13": 31.4, "C33": 114, "C44": 42.7, "C66": 43.1}}, "ground_state": {"method": "r²SCAN", "program": "dft", "energy_above_hull_meV_per_atom": 1, "magnetic_order": "none"}, "notes_on_the_results": {"notes": ["The longitudinal e is largest in size along c, at +0.98 C/m². Of that, −0.04 comes from the electrons with the atoms held, and +1.02 from the atoms' shifts, which follow the vibration at 129 cm⁻¹ (51% Ca and 48% O, by kinetic energy).", "A plate's most nearly longitudinal thickness vibration has a coupling k² of up to 4.3%, with the plate's normal along c. Along it, the static permittivity with the cell held is 21.2, and the stiffness against stretching is 114 GPa. A shear thickness vibration's k² is up to 1.9%, with the normal along (x, y, z) = (0.58, 0.00, 0.82). Its motion is along (x, y, z) = (0.78, 0.00, −0.62), with an e of 0.43 C/m² in size and a stiffness at zero field of 47.6 GPa. The static permittivity along that normal is 22.2.", "In a film that its substrate holds in the plane, the transverse coefficient e₃₁,f, which is the charge on its faces for a stretch in the plane, is up to 0.34 C/m² in size, with the film's normal along (x, y, z) = (0.85, 0.00, 0.52). With that normal, e₃₁,f is +0.34 C/m² for a stretch along (x, y, z) = (−0.52, 0.00, 0.85), against −0.08 for one across that. Of the +0.34, −0.03 comes from the electrons with the atoms held, and +0.37 from the atoms' shifts, to which the vibration at 129 cm⁻¹ (51% Ca and 48% O, by kinetic energy) gives +0.35. The harvesting figure e₃₁,f²/ε is up to 0.55 GPa, with the normal along (x, y, z) = (0.85, 0.00, 0.53), where the film's relative permittivity is 23.7.", "In size, the largest longitudinal d is 9.8 pC/N, along c. The largest voltage coefficient g of a plate with electrodes on its faces, which is d over the free crystal's permittivity, both along its normal, is 49.6 mV m/N, along c. The largest shear coefficient of any cut is 9.2 pC/N in size, with the field along any direction 35° from c, and the shear in a plane that contains the field. The hydrostatic coefficient, which is the polarisation that an equal pressure on all sides gives, is 5.5 pC/N in size. For a field along the polar axis, in whichever sense gives the larger result, the least of the three principal strain coefficients is −2.2 pC/N."]}, "run_times": {"this_property": ["r²SCAN DFPT Γ-point phonons, permittivity and Born charges with their ground state (7 atoms, 100 k-points, 600-point k-mesh for the density and further k-points of its own for the field's response): 45 s on 16 vCPUs (Intel Xeon).", "r²SCAN single point with Berry-phase polarisation, 5 runs (7 atoms, 8×8×8 k-mesh): 34 to 79 s each on 4 vCPUs (Intel Xeon), summing to 4.7 min.", "Together these used 31 vCPU-minutes."]}}